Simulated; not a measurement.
{"material": "amorphous SiO₂/largely crystalline HfO₂ with an oxide layer of 75% B and 25% Ga", "family": "dipole layers between amorphous silica and largely crystalline hafnia", "design": {"dopant": "B", "codopant": "Ga", "share": 25}, "added_cations_1e14_per_cm2": {"B": 5.44, "Ga": 1.81}, "method": "Learned potentials made this structure. NEP89 quenched the two films, and PET-MAD relaxed them, and then, with every mass set to 25 u, melted the middle of the stack at 5000 K, held it at 3200 K for 4.5 ps, cooled it to 1400 K in 9 ps and then to 100 K, and relaxed it. r²SCAN at 500 eV (PAW, Γ point, dipole correction) then relaxed it for up to 12 steps, towards 0.12 eV/Å. Atoms tagged 0 stayed where the potentials put them, and those tagged 2 moved as one body. The undoped stacks' and crystalline oxides' values were calculated beforehand in the DFT code, with the same PAW files. A threshold shift is the vacuum step of a blank, which is the same stack with a layer of HfO₂, less this stack's.", "check_against_measurements": "This method missed its check: for six elements, differences between mean shifts were 0.32 V off, where 0.25 was allowed and predicting no change gives 0.44. That supports a large change's direction, and not its size. The other quantities are unchecked. No measured shift was compared for B. No measured shift was compared for Ga.", "limits": "There is no silicon channel, gate metal or fixed charge, and the layer was put at the interface by hand. The potentials have no explicit long-range electrostatics. PET-MAD's energies favour large dipoles more than r²SCAN's do, so it probably exaggerates differences between layers. The slab's free faces can set its gap. The melt's height is fixed by an assumed volume for each oxide, which the added thickness mostly repeats.", "note": "This is one small glass. Its step scatters from glass to glass by 0.6 to 1.2 V, depending on the layer, so only the mean of many is a prediction. A state's shares are as the DFT code divides it among the atoms, and another division would give other shares.", "zero_of_the_shifts": "The blank only adds HfO₂ to HfO₂, which should shift nothing, yet its vacuum step lies 0.26 ± 0.05 V from that of the stack with no layer, for an unknown cause. So the zero of these shifts is unsure by about that much, and those from the blank were mostly more negative than the measured ones.", "threshold_shift_of_all_cells_V": {"mean": 0.026, "standard_error": 0.08, "cells": 128, "mean_from_the_stack_with_no_layer": 0.29}, "r2SCAN": {"vacuum_step_hafnia_less_silica_eV": -0.078, "slab_gap_eV": 3.916, "highest_filled_state_shares": {"O": 0.94, "Si": 0.0, "Hf": 0.06, "Ga": 0.0, "B": 0.0}, "lowest_empty_state_shares": {"O": 0.64, "Si": 0.12, "Hf": 0.02, "Ga": 0.1, "B": 0.12}, "threshold_shift_V": -1.067, "largest_force_left_eV_per_angstrom": 0.102, "dopants": {"B": {"effective_coordination_number": 2.74, "oxygen_bond_angstrom": 1.352, "share_of_its_oxygens_on_Si": 0.12, "share_of_its_oxygens_on_Hf": 0.76}, "Ga": {"effective_coordination_number": 4.54, "oxygen_bond_angstrom": 1.908, "share_of_its_oxygens_on_Si": 0.1, "share_of_its_oxygens_on_Hf": 0.7}}, "Si_O_Si_bridges": 45, "oxygens_on_one_Si": 6, "O_O_bonds": 0}, "structure_from_the_learned_potentials": {"cell_angstrom": [10.5, 10.5, 29.0], "elements": "O O O O O O O O O Si O O Si Si O Si Si Si O O O O O O O Si O O O O O Si O O O O O O O O O O Si Si Si O Si O O O Si O O O Si Si O O Si Si Si O Si O Si Si O O Si O Si Si O Hf O O Hf Hf Hf O O Hf Hf O O O O Hf O O O O Hf Hf Hf Hf Hf O O O O Hf Hf O O O Hf O Hf O O O Hf Hf O O Hf O O Hf O Hf O O O Hf Hf O O O O O O Hf O O O O O O O O O O O Ga B O B O O B O O B O O B O O O B Ga O", "tags": "01101110110101000101001000100111001000011100110111111101000100000100111121112212122111121122111111222112222212221121222222121221111122122212111111111111111111111111", "positions_angstrom": [[2.528, 2.356, 7.979], [2.224, 8.47, 11.082], [0.054, 0.051, 10.922], [9.384, 2.866, 5.706], [2.746, 3.012, 12.37], [0.336, 4.208, 12.289], [9.927, 10.026, 13.495], [5.701, 1.542, 8.364], [4.142, 2.257, 10.326], [1.342, 7.604, 10.089], [9.777, 0.232, 5.976], [1.198, 6.144, 10.799], [1.121, 2.605, 8.753], [10.11, 0.66, 12.376], [4.651, 5.591, 5.437], [5.046, 5.304, 8.591], [5.757, 1.38, 6.752], [9.604, 9.608, 10.007], [10.267, 6.33, 7.792], [8.694, 1.44, 12.16], [6.161, 8.542, 8.094], [0.676, 4.146, 8.597], [3.908, 7.412, 15.456], [8.3, 8.687, 6.425], [2.06, 7.514, 8.577], [2.782, 2.344, 6.361], [2.948, 0.402, 11.581], [6.246, 7.569, 5.651], [6.214, 5.723, 7.559], [8.452, 8.839, 15.78], [10.293, 8.129, 10.16], [10.397, 5.393, 11.341], [2.756, 3.814, 5.673], [6.211, 10.37, 6.277], [6.758, 1.975, 10.629], [10.495, 1.789, 7.912], [9.468, 9.701, 8.431], [2.093, 6.323, 6.268], [4.251, 1.66, 6.138], [4.38, 9.304, 9.884], [1.467, 2.211, 10.265], [8.108, 10.042, 10.466], [6.706, 8.83, 6.597], [8.045, 3.649, 6.293], [3.491, 9.429, 11.256], [5.744, 1.905, 17.241], [3.29, 5.213, 6.255], [6.703, 8.212, 13.675], [0.635, 1.741, 12.926], [4.83, 6.657, 9.473], [2.825, 1.951, 11.147], [5.659, 4.068, 9.426], [6.41, 10.456, 12.297], [9.315, 6.25, 12.353], [1.117, 7.121, 7.306], [7.475, 0.747, 11.377], [1.428, 1.684, 5.712], [7.371, 4.934, 5.465], [9.78, 4.975, 8.558], [1.309, 3.187, 13.122], [6.162, 5.963, 5.954], [6.855, 2.518, 6.316], [9.676, 9.382, 6.86], [8.59, 4.231, 7.733], [10.389, 1.69, 6.28], [5.497, 8.15, 9.544], [3.717, 4.89, 7.785], [0.492, 8.458, 6.615], [6.02, 8.884, 12.362], [9.358, 5.111, 10.122], [5.568, 2.47, 9.667], [7.084, 8.176, 15.275], [3.524, 9.008, 23.563], [3.588, 4.294, 18.013], [2.705, 9.519, 16.65], [7.196, 5.282, 19.83], [1.776, 2.607, 23.133], [1.776, 7.856, 23.131], [1.314, 2.437, 16.306], [7.027, 6.567, 23.5], [1.612, 1.05, 17.874], [3.525, 5.192, 22.033], [5.276, 7.855, 23.132], [2.911, 6.19, 17.638], [3.79, 3.046, 16.366], [3.297, 0.355, 19.966], [0.255, 7.78, 18.868], [0.029, 10.442, 22.032], [5.569, 7.434, 18.485], [8.735, 6.04, 17.333], [0.023, 3.757, 23.557], [5.274, 9.322, 21.744], [1.655, 2.046, 19.572], [5.032, 1.236, 19.4], [7.056, 9.551, 18.102], [1.255, 9.572, 18.609], [7.768, 2.365, 16.372], [7.196, 6.5, 15.483], [0.026, 6.568, 23.499], [3.527, 1.317, 23.506], [1.776, 4.071, 21.741], [9.539, 0.034, 15.365], [4.137, 8.296, 17.426], [8.778, 9.326, 21.74], [1.778, 1.345, 21.551], [8.779, 6.597, 21.545], [8.776, 2.605, 23.126], [0.026, 9.009, 23.557], [8.515, 1.856, 19.488], [7.023, 3.756, 23.552], [5.272, 1.343, 21.545], [7.027, 1.316, 23.496], [9.014, 6.585, 19.254], [1.826, 6.551, 19.365], [5.276, 6.594, 21.548], [8.088, 8.286, 19.11], [5.274, 2.606, 23.126], [8.775, 4.074, 21.738], [8.781, 1.346, 21.544], [0.025, 5.191, 22.031], [1.778, 6.593, 21.548], [7.026, 10.44, 22.03], [0.193, 0.075, 19.914], [3.526, 3.758, 23.559], [9.869, 2.095, 16.156], [7.025, 5.191, 22.031], [3.526, 10.44, 22.037], [6.615, 2.806, 19.813], [5.955, 3.049, 15.261], [4.758, 5.414, 14.206], [3.619, 5.45, 19.921], [2.796, 8.332, 19.091], [1.778, 9.32, 21.739], [8.777, 7.858, 23.128], [6.961, 0.235, 19.871], [3.525, 6.566, 23.503], [0.026, 1.316, 23.503], [5.273, 4.072, 21.737], [5.071, 10.006, 18.261], [7.026, 9.007, 23.556], [8.258, 0.726, 17.734], [1.66, 3.638, 17.92], [8.035, 4.421, 15.626], [7.98, 3.489, 18.176], [0.397, 9.547, 16.675], [6.428, 4.714, 14.598], [5.084, 2.625, 16.282], [3.647, 2.794, 19.37], [6.832, 3.94, 18.957], [1.441, 0.598, 15.267], [6.009, 8.792, 16.303], [8.213, 5.672, 12.64], [7.178, 5.025, 12.897], [6.386, 8.098, 10.952], [1.592, 10.056, 16.12], [10.284, 2.657, 19.667], [5.65, 4.501, 18.262], [8.088, 5.665, 16.255], [1.455, 3.581, 14.649], [7.824, 0.934, 15.054], [4.396, 8.853, 12.482], [4.289, 6.425, 14.813], [5.435, 6.092, 19.616], [0.129, 5.476, 19.909]]}, "structure_after_r2SCAN": {"cell_angstrom": [10.5, 10.5, 29.0], "elements": "O O O O O O O O O Si O O Si Si O Si Si Si O O O O O O O Si O O O O O Si O O O O O O O O O O Si Si Si O Si O O O Si O O O Si Si O O Si Si Si O Si O Si Si O O Si O Si Si O Hf O O Hf Hf Hf O O Hf Hf O O O O Hf O O O O Hf Hf Hf Hf Hf O O O O Hf Hf O O O Hf O Hf O O O Hf Hf O O Hf O O Hf O Hf O O O Hf Hf O O O O O O Hf O O O O O O O O O O O Ga B O B O O B O O B O O B O O O B Ga O", "tags": "01101110110101000101001000100111001000011100110111111101000100000100111121112212122111121122111111222112222212221121222222121221111122122212111111111111111111111111", "positions_angstrom": [[2.528, 2.356, 7.979], [2.198, 8.478, 11.067], [0.015, 0.029, 10.932], [9.384, 2.866, 5.706], [2.681, 2.987, 12.388], [0.29, 4.188, 12.302], [9.836, 9.964, 13.48], [5.701, 1.542, 8.364], [4.084, 2.298, 10.308], [1.318, 7.596, 10.092], [9.777, 0.232, 5.976], [1.154, 6.144, 10.82], [1.121, 2.605, 8.753], [10.052, 0.614, 12.394], [4.651, 5.591, 5.437], [5.046, 5.304, 8.591], [5.757, 1.38, 6.752], [9.572, 9.597, 10.011], [10.267, 6.33, 7.792], [8.651, 1.416, 12.151], [6.161, 8.542, 8.094], [0.676, 4.146, 8.597], [3.707, 7.278, 15.38], [8.3, 8.687, 6.425], [2.06, 7.514, 8.577], [2.782, 2.344, 6.361], [2.962, 0.398, 11.58], [6.246, 7.569, 5.651], [6.214, 5.723, 7.559], [8.357, 8.681, 15.745], [10.267, 8.116, 10.141], [10.352, 5.381, 11.363], [2.756, 3.814, 5.673], [6.211, 10.37, 6.277], [6.67, 1.927, 10.671], [10.495, 1.789, 7.912], [9.468, 9.701, 8.431], [2.093, 6.323, 6.268], [4.251, 1.66, 6.138], [4.372, 9.298, 9.88], [1.44, 2.184, 10.258], [8.068, 10.036, 10.436], [6.706, 8.83, 6.597], [8.045, 3.649, 6.293], [3.478, 9.417, 11.254], [5.607, 1.692, 17.173], [3.29, 5.213, 6.255], [6.649, 8.065, 13.645], [0.587, 1.694, 12.92], [4.811, 6.658, 9.456], [2.792, 1.945, 11.156], [5.656, 4.058, 9.415], [6.405, 10.374, 12.32], [9.243, 6.225, 12.35], [1.117, 7.121, 7.306], [7.429, 0.706, 11.394], [1.428, 1.684, 5.712], [7.371, 4.934, 5.465], [9.78, 4.975, 8.558], [1.241, 3.144, 13.144], [6.162, 5.963, 5.954], [6.855, 2.518, 6.316], [9.676, 9.382, 6.86], [8.59, 4.231, 7.733], [10.389, 1.69, 6.28], [5.487, 8.146, 9.541], [3.717, 4.89, 7.785], [0.492, 8.458, 6.615], [5.994, 8.81, 12.365], [9.344, 5.101, 10.114], [5.529, 2.462, 9.676], [6.99, 8.022, 15.26], [3.359, 8.778, 23.52], [3.466, 4.099, 17.981], [2.578, 9.369, 16.682], [7.039, 5.059, 19.791], [1.61, 2.378, 23.09], [1.61, 7.627, 23.087], [1.182, 2.287, 16.316], [6.862, 6.338, 23.456], [1.451, 0.892, 17.859], [3.359, 4.963, 21.989], [5.11, 7.626, 23.088], [2.777, 5.982, 17.579], [3.653, 2.85, 16.325], [3.1, 0.13, 19.892], [0.12, 7.617, 18.906], [-0.137, 10.213, 21.989], [5.423, 7.19, 18.409], [8.653, 5.87, 17.308], [-0.142, 3.528, 23.513], [5.109, 9.093, 21.7], [1.501, 1.878, 19.562], [4.871, 1.026, 19.362], [6.92, 9.365, 18.078], [1.173, 9.394, 18.649], [7.631, 2.207, 16.343], [7.097, 6.346, 15.475], [-0.139, 6.339, 23.456], [3.361, 1.088, 23.462], [1.61, 3.842, 21.698], [9.434, -0.106, 15.387], [3.988, 8.082, 17.402], [8.612, 9.097, 21.696], [1.612, 1.116, 21.508], [8.613, 6.368, 21.502], [8.61, 2.376, 23.082], [-0.139, 8.78, 23.514], [8.382, 1.648, 19.458], [6.857, 3.527, 23.509], [5.107, 1.114, 21.502], [6.861, 1.087, 23.453], [8.886, 6.408, 19.242], [1.671, 6.329, 19.314], [5.11, 6.365, 21.504], [7.914, 8.08, 19.085], [5.108, 2.377, 23.083], [8.609, 3.845, 21.695], [8.616, 1.117, 21.5], [-0.141, 4.962, 21.988], [1.612, 6.364, 21.504], [6.86, 10.21, 21.987], [0.024, -0.104, 19.875], [3.36, 3.53, 23.515], [9.743, 1.947, 16.149], [6.859, 4.962, 21.987], [3.36, 10.212, 21.993], [6.463, 2.588, 19.772], [5.832, 2.925, 15.238], [4.664, 5.297, 14.183], [3.459, 5.227, 19.875], [2.681, 8.087, 19.072], [1.613, 9.091, 21.696], [8.611, 7.629, 23.084], [6.818, 0.028, 19.823], [3.36, 6.337, 23.459], [-0.14, 1.088, 23.459], [5.108, 3.843, 21.693], [4.933, 9.784, 18.246], [6.86, 8.778, 23.513], [8.133, 0.53, 17.682], [1.521, 3.472, 17.923], [7.94, 4.264, 15.6], [7.842, 3.292, 18.148], [0.272, 9.384, 16.716], [6.331, 4.593, 14.598], [4.952, 2.445, 16.238], [3.508, 2.582, 19.333], [6.689, 3.735, 18.93], [1.299, 0.436, 15.288], [5.879, 8.608, 16.252], [8.147, 5.64, 12.658], [7.131, 4.966, 12.912], [6.376, 8.063, 10.937], [1.459, 9.902, 16.16], [10.128, 2.483, 19.657], [5.509, 4.285, 18.22], [8.0, 5.5, 16.238], [1.342, 3.496, 14.68], [7.73, 0.79, 15.007], [4.37, 8.804, 12.465], [4.14, 6.294, 14.769], [5.285, 5.882, 19.582], [-0.024, 5.268, 19.862]]}, "run_times": ["melt and quench of 2 cells with the learned potential PET-MAD, 64 runs (164 atoms): 2,203 to 5,410 s each on 4 vCPUs (AMD EPYC, Intel Xeon).", "r²SCAN relaxation, 128 runs (164 atoms): 99 to 746 s each on 16 vCPUs (AMD EPYC, Intel Xeon).", "HSE06 single point, 4 runs (164 atoms): 382 to 985 s each on 16 vCPUs (AMD EPYC, Intel Xeon)."]}